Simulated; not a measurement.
{"formula": "Sr5Ag2O8", "space_group": "I4/mmm", "property": "refractive index and optical absorption", "method": {"name": "r²SCAN by independent particles, moved to HSE06's gap, without excitons, local fields, phonons or spin–orbit coupling", "program": "dft", "known_error": "In our tests on 54 crystals with direct gaps over 1.2 eV, it missed the refractive index measured below the gap by 3% on average, while Abbe numbers were about a quarter too high, and absorption near the edge was often only half the measured."}, "notes": ["The onsets share the error of HSE06's gap. In our one test on a compound with trivalent Cu, Ag or Au, the mixed-valent AgO, HSE06's gap was a few tenths of an eV narrower than the measured one, though it often overstates other metals' gaps between d levels.", "Coordinates of k are in the reciprocal axes of the conventional cell.", "The remaining notes are on the crystal's structure and ground state.", "In our tests on oxides and fluorides of Cu or Ag that is beyond divalent, the gap in r²SCAN was typically 45 to 65% narrower than HSE06's, which may itself be too wide."], "values": {"refractive_index_at_long_wavelengths": 2.15, "electronic_permittivity": 4.63, "refractive_index_at_589_nm": 2.28, "refractive_index_at_589_nm_by_polarisation": {"across c": 2.44, "along c": 1.91}, "birefringence_at_long_wavelengths": 0.404, "birefringence_at_589_nm": 0.535, "abbe_number": null, "onset_of_direct_absorption_at_1_per_μm_eV": 3.01, "onset_above_band_gap_eV": 0.69, "onset_of_direct_absorption_at_10_per_μm_eV": 3.53, "direct_absorption_at_589_nm_per_μm": 0, "efficiency_of_an_ideal_solar_cell_0.5_μm_thick_by_direct_absorption_percent": 5.2}, "structure": {"cell": {"a": 8.317, "c": 6.498}, "sites": [["Ag", "4d", 0, 0.5, 0.25], ["Sr", "2a", 0, 0, 0], ["Sr", "8h", 0.2772, 0.2772, 0], ["O", "16n", 0, 0.2573, 0.238]], "relaxed_in": "r²SCAN", "starting_structure": "a calculated one, made by putting other elements into a structure from the Materials Project or the Crystallography Open Database and relaxing it with the learned potential PET-OMat"}, "ground_state": {"method": "r²SCAN", "program": "dft", "energy_above_hull_meV_per_atom": 0, "magnetic_order": "none"}, "notes_on_the_results": {"notes": ["Every transition is moved up by 1.14 eV, which makes the least direct gap 2.34 eV, as in HSE06. That is also its band gap, to within 0.02 eV.", "The transition across r²SCAN's least direct gap, at a point near k = (1, 0, 0.08), is forbidden or nearly so: its Kane energy 2|p|²/m is under 0.01 eV. The first transition at that point whose mean Kane energy is 1 eV or more lies 1.64 eV higher.", "Direct absorption that is under 1 per μm, but can still matter in a thick piece, begins at the least direct gap of 2.34 eV.", "Some polarisation reaches 1 per μm at 2.96 eV, and at 3.58 eV all of them do, a spread of 0.62 eV. By axis, it is first reached at 2.96 eV across c and 3.58 eV along c.", "Up to 9 eV, the mean ε₂, smoothed, has peaks of 5.5 at 3.8 eV, 5.4 at 4.7 eV and 3.1 at 7.6 eV.", "The mean index rises by 0.1249 from 656 to 486 nm, for an Abbe number of 10.2, which doesn't count, since the crystal absorbs at or near those wavelengths.", "Sunlight (AM1.5G) offers 8.7 mA/cm² above the band gap of 2.32 eV, of which a film 500 nm thick on a mirror, with no reflection at its front, absorbs 2.8. With only the radiative loss of a perfect absorber with that gap, a film's efficiency would be 5.2%.", "In hindsight, the test on AgO probably shows no error of HSE06's."]}, "run_times": {"this_property": ["HSE06 single point with band energies (15 atoms, 5×5×5 k-mesh, bands at 6 k-points): 54 s on 16 vCPUs (AMD EPYC).", "r²SCAN single point with independent-particle optics, 2 runs (15 atoms, 96 k-points): 37 s (1 k-point for the optics, 45 empty bands) and 4.1 min (73 empty bands) on 4 vCPUs.", "Together these used 33 vCPU-minutes."]}}